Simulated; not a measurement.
{"property": "adsorption energy", "adsorbate": "GaMe3", "adsorbate_name": "trimethylgallium", "adsorbate_formula": "C3H9Ga", "surface": "bare anatase TiO₂(001)", "series": ["Adsorption of the compounds MMe3 on bare anatase TiO₂(001), changing the central atom M", "Adsorption of GaMe3 on bare TiO₂ and SrTiO₃, changing the form and face", "Adsorption of GaMe3 on anatase TiO₂(001), changing how the surface is ended"], "definition": "The energy of the slab with one adsorbate, less those of the relaxed clean slab and the free adsorbate, so that a negative one means binding. It has no zero-point, thermal or spin–orbit term.", "method": "Plane-wave PAW DFT, with a dipole correction and Gaussian smearing of 0.01 eV, extrapolated to none. r²SCAN+rVV10 relaxed the slabs at a cutoff of 570 eV with a shifted 2×2 mesh. rev-vdW-DF2, RPBE-D3, HSE06-D3 and ωB97M-V are self-consistent single points on those structures, at 510 eV (570 for ωB97M-V). D3 is the dftd3 library's, with zero damping for RPBE and Becke–Johnson damping for HSE06. The free adsorbate is in a box, at Γ, relaxed from a conformer that the learned potential OrbMol chose. The DFT code's cutoffs are the middle of a smooth edge, and its single points have its search for lower electronic states. The slab's runs have no spin, and that with the adsorbate was tested for a magnetic state.", "slab": "The slab was cut from the bulk crystal, with 4 trilayers, of which the lowest 2 are held. Its back is bare and relaxed. Its cell has 72 O and 36 Ti, and one adsorbate on one side, which is 0.78 per nm².", "search": "The learned potential PET-MAD with D3 and another learned potential proposed poses from 240 starts and 48 further moves. DFT took a few steps in 10 trials, and went on to relax 4. The search was for the whole molecule, and didn't look for its reactions, whose products may lie much lower. Starts were put in contact, so a barrier may lie between the gas and a structure here.", "known_errors": "Against 25 measured energies of small molecules on bare MgO, TiO₂ and ZnO, r²SCAN+rVV10 passed our check. It missed them by 0.12 eV on average (20% of their mean), always binding too strongly, and changes between like cases by 0.08 eV (23%). The other methods' errors in the energies were 9% in rev-vdW-DF2, 17% in RPBE-D3, 24% in HSE06-D3 and 19% in ωB97M-V. None of those adsorbates had Ga, so this case counts as unchecked. In 76 adsorptions of molecules on silicon and, less often, its oxide and nitride, mostly weak ones, the mean differences from our values corrected to CCSD(T) were 8% (0.05 eV) for r²SCAN+rVV10, 10% for rev-vdW-DF2, 12% for ωB97M-V, 15% for RPBE-D3 and 17% for HSE06-D3. In 70 random cases, two searches that were at least as thorough as this one differed by over 0.05 eV in five (by up to 1.2 eV, or about 50%), and in a sixth only one of them found a minimum with the molecule whole. So a lower structure is missed in a few per cent or more. In 25 cases, 1.3 to 2 times the area moved the energy by 0.02 eV on average (1%), and 0.19 at most. In 27 cases on nine crystalline faces, a slab half as thick again moved it by 0.01 eV on average (1%) and 0.08 at most, but on rutile TiO₂(110) the thickness moved it by up to 0.3 eV (12%).", "notes": ["This slab is the plain cut, which leaves out any reconstruction of the real clean face. An adsorbate can open its strained Ti–O–Ti bridges.", "The energies here count from a higher, metastable form."], "doubts": ["Some of these results are doubtful; see the notes after them."], "adsorption_energy_eV": {"r²SCAN+rVV10": -1.78, "rev-vdW-DF2": -1.45, "RPBE-D3": -1.45, "HSE06-D3": -2.0, "ωB97M-V": -1.73}, "agreement": "The 5 functionals agree on the sign. They span 0.55 eV, or 31% of r²SCAN+rVV10's value.", "in_r²SCAN+rVV10": {"geometry": {"about": "A bond here is a distance within 0.4 Å of the sum of two covalent radii, or 0.3 Å with H.", "binding": "1 of its C is bonded to 1 Ti of the surface; its Ga is bonded to 1 O of the surface. Within the slab 1 Ti–O bond opened.", "bonds_to_the_surface": {"adsorbate C (which had bonds to 1 Ga and 3 H) to surface Ti (which had bonds to 5 O)": {"ang": [2.15], "bond_index_ICOBI": [0.68]}, "adsorbate Ga (which had bonds to 3 C) to surface O (which had bonds to 2 Ti)": {"ang": [1.88], "bond_index_ICOBI": [0.6]}}, "height_of_its_lowest_C_over_the_outermost_O_ang": 1.24, "its_most_changed_bonds_free_and_adsorbed_ang": {"Ga–C": [[1.96, 2.372], [1.96, 1.949], [1.96, 1.95]]}, "angles_free_and_adsorbed_deg": {"at its bonded Ga": [[119.9, 120.0, 120.1], [104.8, 104.9, 133.4]]}, "largest_move_in_the_slab_but_for_H_ang": {"O": 1.81}, "shortest_distance_to_its_periodic_images_ang": 6.25}, "parts_of_the_energy_eV": {"straining_the_slab": 1.33, "straining_the_adsorbate": 2.38, "between_its_periodic_images_without_the_slab": 0.0, "joining_the_two_in_those_shapes": -5.49}, "rVV10's_term_within_the_whole_eV": -0.26, "bader_charges_e": {"net_on_the_adsorbate's_atoms": 0.24, "at_its_closest_bonds_before_and_after": {"adsorbate C (which had bonds to 1 Ga and 3 H)": [-0.41, -0.55], "surface Ti (which had bonds to 5 O)": [2.29, 2.22], "adsorbate Ga (which had bonds to 3 C)": [1.31, 1.47], "surface O (which had bonds to 2 Ti)": [-1.1, -1.12]}}, "dipole_of_the_free_adsorbate_debye": 0.0, "shift_of_the_vacuum_level_on_adsorption_eV": -0.09, "other_relaxed_structures": [{"binding": "It is split into C2H6Ga (bonded to the surface's O) and CH3 (bonded to the surface's O). Within the adsorbate 1 Ga–C bond opened. Within the slab 2 Ti–O bonds opened.", "energy_from_the_same_zero_eV": -1.33}], "structure": {"about": "In Å, from the slab's nearest atom, with z along the outward normal.", "cell_ang": [[11.325, 0.0, 0.0], [0.0, 11.325, 0.0], [0.0, 0.0, 29.0]], "adsorbate": ["Ga -0.01 -0.89 1.65", "C 1.77 -0.83 2.43", "H 1.91 -1.62 3.18", "H 1.93 0.13 2.93", "H 2.52 -0.95 1.66", "C 0.00 -2.81 0.26", "H 0.93 -2.27 0.14", "H -0.93 -2.27 0.13", "H 0.00 -3.58 1.03", "C -1.81 -0.84 2.40", "H -2.55 -0.96 1.61", "H -1.96 -1.63 3.14", "H -1.99 0.12 2.89"], "nearest_atoms_of_the_slab": ["O 0.00 0.00 0.00", "Ti 0.00 -3.86 -1.61", "O -1.82 -3.41 -2.03", "O 1.83 -3.41 -2.03", "O 0.00 -5.50 -0.99", "O -3.71 -1.45 -1.15", "O 3.72 -1.45 -1.15", "Ti 0.00 0.80 -1.51", "Ti -3.76 -3.55 -1.69", "Ti 3.77 -3.55 -1.69", "O -1.87 0.50 -2.04", "O 1.87 0.50 -2.04", "Ti -3.75 0.22 -1.70", "Ti 3.76 0.22 -1.70"]}}, "orbital_levels_from_the_vacuum_eV": {"about": "A thin slab's edges differ from a thick crystal's, and may be those of either face. An empty level within 1.2 eV of the vacuum is left out.", "r²SCAN+rVV10": {"clean_slab_over_the_whole_zone": {"highest_filled": -6.82, "lowest_empty": -4.43}, "free_adsorbate": {"highest_filled": -6.41}, "clean_slab_on_the_mesh": {"highest_filled": -6.86, "lowest_empty": -4.22}, "with_the_adsorbate_on_the_mesh": {"highest_filled": -6.56, "lowest_empty": -4.14, "shares_of_those_on_the_adsorbate": [0.65, 0.0]}}, "HSE06": {"clean_slab_over_the_whole_zone": {"highest_filled": -7.5, "lowest_empty": -3.97}, "free_adsorbate": {"highest_filled": -7.02}, "clean_slab_on_the_mesh": {"highest_filled": -7.55, "lowest_empty": -3.75}, "with_the_adsorbate_on_the_mesh": {"highest_filled": -7.14, "lowest_empty": -3.71, "shares_of_those_on_the_adsorbate": [0.67, 0.0]}}}, "notes_on_the_results": {"doubts": ["It counts as whole, but has 1 Ga–C bond stretched by over 18%, and so has gone part of the way to a reaction."]}, "runs_below": "They are those on the slab with its adsorbate, and any that ran out of memory. The references' had like inputs, and are left out with their warnings. The first steps were stopped after six on purpose, which the DFT code can call a failure.", "run_times": ["relaxations with a learned potential, and not DFT (121 atoms): 45 s on one shared H100.", "search for poses with the learned potential PET-MAD-S 1.6.0 and D3 (121 atoms): 1,332 s on 16 vCPUs (AMD EPYC).", "r²SCAN+rVV10 first steps from several poses in the DFT code, 3 runs (121 atoms): 1,469 to 1,962 s each on 8 vCPUs (Intel Xeon).", "r²SCAN+rVV10 relaxation, 4 runs (121 atoms): 372 to 2,906 s each on 8 vCPUs (AMD EPYC, Intel Xeon).", "r²SCAN+rVV10 single point, 3 runs (121 atoms): 301 to 543 s each on 16 vCPUs (AMD EPYC).", "rev-vdW-DF2 and RPBE single points (121 atoms): 262 s on 8 vCPUs (Intel Xeon).", "HSE06 single point (121 atoms): 697 s on 16 vCPUs (AMD EPYC).", "run in the DFT code that needed more memory: 2,115 s on 16 vCPUs (AMD EPYC).", "ωB97M-V single point (121 atoms): 2,561 s on 32 vCPUs (Intel Xeon)."]}